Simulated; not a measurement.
{"formula": "V4Sn2CN", "space_group": "P-3m1", "property": "orbital make-up of the electronic states", "method": {"name": "r²SCAN, with Löwdin's projections of the states", "program": "our DFT code", "known_error": "In our tests on 61 crystals, our DFT code and VASP agreed within 0.05 eV on a centre and 1 point on a share nine times in ten, but another choice of orbitals often changes a share by 10 to 60% of itself, and typically moves a centre by 0.1 eV, or by 0.3 for an early metal's d and 0.7 for a metal's p."}, "notes": ["Our DFT code projects the states on free atoms' orbitals, made orthogonal by Löwdin's method, and our own script averages over energy, so counts and shares are approximate.", "A shell's centre is the mean energy of the middle 80% of its filled states, over all its element's atoms, and its marks are the means around their 10% and 90% points. Its count includes its share of the bonds, so a formally empty shell has one too.", "What a shell has below the lowest energy that is counted, as in the 2s bands of N, O and F, is left out, so its count can be short.", "Energies are from the Fermi level, and states are counted down to −12 eV, or −17 for Sn 5s. A shell may have gaps between its marks, so its centre is a mean and needn't be a level. Weight in a distant band can pull a mark far out, and the centre too.", "Densities of states are of both spins, and are converged to about 5%, except beside narrow peaks and in dips. Those at the Fermi level are averaged over about 0.1 eV, so beside a steep edge they take in its tail.", "The rest of the states lies in shells that aren't named, such as most elements' outer s, or in no orbital, as between the atoms. Most metals' empty p shells aren't projected on, so their neighbours' counts and shares take in part of that weight.", "These states are calculated without spin–orbit coupling, which would split Sn 5p.", "The remaining notes are on the crystal's structure and ground state.", "r²SCAN can give a metal moments that are too large, or that the real one lacks, and can choose the wrong order."], "structure": {"cell": {"a": 3.12, "c": 12.949}, "sites": [["V", "2d", "1/3", "2/3", 0.0766], ["V", "2d", "1/3", "2/3", 0.4261], ["Sn", "2d", "1/3", "2/3", 0.7503], ["C", "1a", 0, 0, 0], ["N", "1b", 0, 0, 0.5]], "relaxed_in": "r²SCAN", "starting_structure": "a calculated one from the Open Quantum Materials Database"}, "values": {"filled_shells": {"V 3d": {"electrons_per_atom": 3.8, "centre_eV": -2.37, "lower_mark_eV": -6.0, "upper_mark_eV": -0.3}, "Sn 5s": {"electrons_per_atom": 1.4, "centre_eV": -7.87, "lower_mark_eV": -11.0, "upper_mark_eV": -3.4}, "Sn 5p": {"electrons_per_atom": 2.8, "centre_eV": -3.83, "lower_mark_eV": -8.6, "upper_mark_eV": -1.4}, "C 2p": {"electrons_per_atom": 3.3, "centre_eV": -4.42, "lower_mark_eV": -5.7, "upper_mark_eV": -3.1}, "N 2p": {"electrons_per_atom": 4.2, "centre_eV": -5.91, "lower_mark_eV": -6.9, "upper_mark_eV": -4.1}}, "states_at_the_fermi_level_per_eV_per_atom": 0.53, "mean_states_per_eV_per_atom_in_ranges_from_the_fermi_level": {"−1.5 to 0 eV": 0.57, "−0.3 to 0 eV": 0.65, "0 to 0.3 eV": 0.5, "0 to 1.5 eV": 0.75}, "shares_at_the_fermi_level_percent": {"V 3d": 84, "Sn 5p": 9, "N 2p": 2, "C 2p": 1, "Sn 5s": 1, "the rest": 3}, "states_at_the_fermi_level_per_eV_per_atom_of_its_element": {"V 3d": 0.88, "Sn 5s": 0.019, "Sn 5p": 0.19, "C 2p": 0.056, "N 2p": 0.082}}, "ground_state": {"method": "r²SCAN", "program": "our DFT code", "energy_above_hull_meV_per_atom": 85, "magnetic_order": "antiferromagnetic"}, "notes_on_the_results": {"notes": ["Within 1.5 eV of the Fermi level the density of states, per eV and atom and averaged over about 0.1 eV, is highest (1.35) at +0.85 eV. Within 1.5 eV of the Fermi level it is lowest (0.31) at −1.45 eV."]}, "run_times": {"this_property": ["Our DFT code, r²SCAN single point with density of states (8 atoms, 507 k-points, 2,880-point k-mesh for the density of states, spin-polarised): 51 s on 16 vCPUs (AMD EPYC)."]}}